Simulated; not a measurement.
{"formula": "Zr3Ni3Sb4", "space_group": "I-43d", "property": "dielectric response", "method": {"name": "r²SCAN perturbation theory, at 0 K", "program": "dft", "known_error": "In our tests against measurements, in r²SCAN, electronic permittivities over 5, in transition metals' compounds, were typically 16% too high (12 crystals), and static ones over 40 were from 6 to 130% too high, the largest worst (8, mostly measured at room temperature)."}, "notes": ["In our tests on crystals that have gaps under 1.5 eV and no Pb or Bi, the electronic permittivity was up to 40% off.", "The indices and the reflectance, at normal incidence, hold well below the gap and above the vibrations, and the polarisability is by Clausius and Mossotti's relation.", "Tensors have x along a and y in the plane of a and b, and a Born tensor is that of the atom at its site's listed position, with a row for each direction of the field.", "The listed frequencies are harmonic, at Γ and transverse, with each degenerate set given once. Stability away from Γ wasn't calculated.", "The static permittivity is for a cell that keeps its shape, so it leaves out any part from a piezoelectric strain.", "The values leave out spin–orbit coupling."], "caution": "Some of these results are doubtful; see the notes after them.", "structure": {"cell": {"a": 9.093}, "sites": [["Zr", "12a", 0.375, 0, 0.25], ["Ni", "12b", 0.875, 0, 0.25], ["Sb", "16c", 0.0812, 0.0812, 0.0812]], "relaxed_in": "r²SCAN", "starting_structure": "a measured one from the Crystallography Open Database"}, "values": {"static_permittivity": 45.9, "electronic_permittivity": 30.3, "ionic_permittivity": 15.6, "refractive_index": 5.51, "principal_refractive_indices": [5.506, 5.506, 5.506], "birefringence": 0.0, "reflectance_below_the_gap": 0.48, "electronic_polarisability_Å3_per_formula_unit": 40.7, "static_permittivity_tensor": [[45.9, 0, 0], [0, 45.9, 0], [0, 0, 45.9]], "electronic_permittivity_tensor": [[30.3, 0, 0], [0, 30.3, 0], [0, 0, 30.3]], "born_charges_e": [{"site": "Zr", "mean": 4.67, "tensor": [[5.08, 0, 0], [0, 4.47, 0.11], [0, -0.11, 4.47]]}, {"site": "Ni", "mean": -4.09, "tensor": [[-4.21, 0, 0], [0, -4.02, -0.49], [0, 0.49, -4.02]]}, {"site": "Sb", "mean": -0.44, "tensor": [[-0.44, -0.48, 0.1], [0.1, -0.44, -0.48], [-0.48, 0.1, -0.44]]}], "infrared_active_frequencies_cm-1": [103, 106, 127, 161, 167, 195, 216, 266], "permittivity_that_each_adds": [0.33, 4.78, 0.0, 6.79, 0.39, 0.3, 2.17, 0.86], "other_optical_frequencies_cm-1": [94, 96, 106, 108, 117, 118, 132, 151, 168, 177, 182, 211, 219, 254, 273], "highest_polar_longitudinal_frequency_cm-1": 271}, "ground_state": {"method": "r²SCAN", "program": "dft", "energy_above_hull_meV_per_atom": 16, "magnetic_order": "none"}, "notes_on_the_results": {"notes": ["The k-mesh may be coarse for the vibrations. It wasn't refined further, since a small error in their forces would change the static permittivity by under 4%.", "The least direct gap is only 0.77 eV in r²SCAN, whose gaps are usually too narrow, so the electronic permittivity and the figures that follow from it may be too large. In our tests r²SCAN's ε∞ was 7% above measurement in GaAs, but 29% in Cu₂O, whose band edge has d states.", "Of the 15.6 that the ions add to the mean permittivity, 6.79 comes from the vibration at 161 cm⁻¹ (kinetic energy 66% Zr and 31% Sb), 4.78 from that at 106 cm⁻¹ (71% Sb, 18% Ni and 11% Zr) and 2.17 from that at 216 cm⁻¹ (60% Ni and 36% Sb). The lowest vibration that adds 0.1 or more is at 103 cm⁻¹ (53% Sb, 24% Ni and 23% Zr), and adds 0.33. The polar vibrations' mean frequency, weighted by what each adds and taken over inverse squares, is 140 cm⁻¹.", "The lowest optical vibration's kinetic energy is 51% Sb and 47% Zr, and the highest one's 74% Ni and 26% Sb.", "The remaining notes are on the crystal's structure and ground state.", "Without spin–orbit coupling, a narrow gap in r²SCAN of a compound of Sb, Te, Hg or Tl can be too wide as well as too narrow."]}, "run_times": {"this_property": ["r²SCAN DFPT Γ-point phonons, permittivity and Born charges with their ground state (20 atoms, 5×5×5 k-mesh, further k-points of its own for the field's response): 15 min on 4 vCPUs (Intel Xeon Platinum 8259CL)."]}}